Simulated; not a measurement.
{"formula": "Cs3VF6", "space_group": "P2_1/c", "property": "Bader charges", "method": {"name": "r²SCAN+U (U = 1 eV on V), with Bader's analysis of the density", "program": "our DFT code", "known_error": "In our tests on over 100 crystals, our DFT code's and VASP's mean charges of an element differed by 0.01 e in the median, and by about 0.3 e at most, in perchlorates, where our DFT code's match a calculation with all the electrons."}, "notes": ["A Bader charge is not an oxidation state: in a salt it's usually smaller, and in an alloy it also counts how the atoms share the space.", "Our own script averages the atoms' charges, and gives any maximum of the density on a bond between two like atoms of a non-metal or metalloid to those atoms.", "The remaining notes are on the crystal's structure and ground state.", "In our tests on five chlorides and bromides, the gap in r²SCAN with a U was up to 1.5 eV too narrow. We have tested no fluoride, whose gap may be several eV too narrow.", "r²SCAN+U can choose the wrong magnetic order, or give one to a crystal that really has none."], "caution": "The crystal's structure or ground state is in some doubt; see the notes after the results.", "structure": {"cell": {"a": 6.789, "b": 6.606, "c": 11.457, "beta": 124.44}, "sites": [["Cs", "2a", 0, 0, 0], ["Cs", "4e", 0.2609, 0.017, 0.7547], ["V", "2d", 0.5, 0, 0.5], ["F", "4e", 0.2331, 0.0075, 0.3007], ["F", "4e", 0.325, 0.6913, 0.0391], ["F", "4e", 0.359, 0.225, 0.5393]], "relaxed_in": "r²SCAN+U (U = 1 eV on V)", "starting_structure": "a calculated one from the Alexandria database"}, "values": {"mean_charges_e": {"Cs": 0.92, "V": 2.12, "F": -0.81}, "mean_basin_volumes_Å3": {"Cs": 35.3, "V": 7.8, "F": 16.4}}, "ground_state": {"method": "r²SCAN+U", "program": "our DFT code", "energy_above_hull_meV_per_atom": 0, "magnetic_order": "ferromagnetic", "kind_of_order_is_decided_in_this_method": false}, "notes_on_the_results": {"notes": ["The remaining notes are on the crystal's structure and ground state.", "The magnetic order is undecided, since the lowest states are too close to rank with confidence."]}, "run_times": {"this_property": ["Our DFT code, r²SCAN+U single point with Bader charges (20 atoms, 96 k-points, spin-polarised): 41 s on 16 vCPUs (AMD EPYC)."]}}